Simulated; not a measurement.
{"formula": "V2O5", "space_group": "Pnma", "property": "point defect", "of": {"defect": "Mo on V's site", "site": ["V", "4c", 0.374, 0.25, 0.0168]}, "method": {"name": "r²SCAN+rVV10 supercell at one k-point, searched from several starting structures in PBEsol, relaxed in VASP, given its energies by single points in our DFT code, corrected for its size, and set against HSE06's band edges", "program": "VASP 6.6.1 for the supercells' structures, with our DFT code for their energies, our DFT code for the band edges and the permittivity, and pydefect 0.10.1 for the correction", "known_error": "Twenty donors' levels were 0.15 eV from measured ones on average, but the seven deeper than 0.1 eV were 0.4 off and the worst 1.4; formation energies were 0.5 eV off for Schottky and Frenkel pairs, nearly all in halides, and a like calculation of neutral oxygen vacancies was 0.8 eV off. All those tests but the oxygen vacancies' had VASP's energies for the supercells, and not our DFT code's. The cells weren't relaxed again in our DFT code, which would usually change the energies only slightly. A capture's relaxation and emission peak are more sensitive to that."}, "notes": ["Where Mo has a partly filled d or f shell, its levels are less sure, since r²SCAN misplaces such a shell.", "The remaining notes are on the crystal's structure and ground state.", "In our tests on thirteen oxides of pentavalent V, the gap in r²SCAN was from 13% narrower than the measured one to 30% wider, and more often wider."], "caution": "Some of these results are doubtful; see the notes after them.", "values": {"host_band_gap_eV": 3.56, "stable_charges": [1, 0], "transition_levels": [{"charges": "+1/0", "above_valence_band_eV": 2.72, "below_conduction_band_eV": 0.84}], "formation_energy_with_fermi_level_at_valence_band_top_eV": {"+1": -2.21, "0": 0.51, "-1": 4.91}, "formation_energy_with_fermi_level_in_mid_gap_eV": -0.43, "growth_for_these_energies": {"chemical_potentials_from_elements_at_0_K_eV": {"Mo": -5.89, "V": -6.62}, "in_equilibrium_with": ["solid V₃O₇ from the Materials Project", "solid MoO₃ from the Materials Project"]}, "unpaired_electrons": {"+1": 0, "0": 1}, "capture_of_a_carrier": {"charge_before": 0, "captures": "hole", "zero_phonon_line_eV": 2.72, "relaxation_energy_eV": null, "mean_phonon_energy_meV": null, "huang_rhys_factor": null, "classical_barrier_to_nonradiative_capture_eV": null, "emission_peak_if_radiative_eV": null, "emission_width_at_300_K_eV": null}}, "structure": {"cell": {"a": 9.897, "b": 3.555, "c": 9.849}, "sites": [["V", "4c", 0.0703, 0.25, 0.1064], ["V", "4c", 0.374, 0.25, 0.0168], ["O", "4c", 0.0711, 0.25, 0.5372], ["O", "4c", 0.2441, 0.25, 0.1437], ["O", "4c", 0.2882, 0.25, 0.8826], ["O", "4c", 0.4359, 0.25, 0.544], ["O", "4c", 0.4955, 0.25, 0.2523]], "relaxed_in": "r²SCAN+rVV10", "starting_structure": "a calculated one from the Materials Project"}, "ground_state": {"method": "r²SCAN+rVV10", "program": "our DFT code", "energy_above_hull_meV_per_atom": 26, "magnetic_order": "none"}, "notes_on_the_results": {"notes": ["Charges from +1 to −1 were calculated, in a supercell of 84 atoms whose images lie 9.8 Å apart. There, at one mean-value k-point, away from Γ, VASP relaxed nine defect structures with PBEsol, and then, with r²SCAN+rVV10, the best at each charge that the defect held. A relaxation stops, often at its first step in the second functional, once it is predicted to gain under 4 meV more in the first or 8 meV in the second, and that gain is counted. One that runs out of steps may have up to 50 meV left. The size correction (after Kumagai and Oba) uses a static permittivity of 7 to 21 by axis. Of two sites it is on the one that is lowest at a charge of +1, by 0.24 eV in PBEsol. Its other charges were started only there, and on another site its levels may differ.", "Aligned by the mean electrostatic potential, HSE06's valence-band top lies 0.63 eV below r²SCAN+rVV10's, and its conduction-band bottom 0.64 eV above r²SCAN+rVV10's, whose gap is 2.30 eV with the supercell's settings. Unless it is said below, a deep level stays put while those edges move, so its depth changes by that edge's shift.", "The formation energies and levels are from single points in our DFT code with r²SCAN+rVV10, at the same k-point, on the structures that VASP relaxed: the perfect cell's and the defect's at charges of +1, 0 and −1. The elements' energies are our DFT code's too, as the chemical potentials are. The structures, the spins, the orbitals that decide which states count and the relaxation that follows a capture are VASP's. So are r²SCAN's own gap and band edges above, and the energy by which the perfect crystal traps a carrier, which therefore compares only roughly with the energies here.", "At a charge of +1, it has 4 O at 1.66 to 1.88 Å, where V had 4 O at 1.57 to 1.87 Å. At a charge of 0, with one unpaired electron and 34% of the atoms' spin on one V, it has 4 O at 1.67 to 1.90 Å, where V had 4 O at 1.57 to 1.87 Å.", "By these energies the crystal can't form from O₂ at 1000 K and 1 bar (−1.10 eV for O), so the growth that needs the least of that gas is taken, whether or not it is the best.", "At a charge of 0 the defect can capture a hole from the valence-band top, which frees 2.72 eV. The energy that the atoms then give to phonons is too sensitive to the small forces that were left on the initial structure, so it isn't given, and nor is what follows from it. Any error in HSE06's gap passes into these energies. The hole is taken from its band's edge, though by this method it first traps itself in this crystal, by 0.51 eV, which would lower the zero-phonon line by as much.", "With the Fermi level less than 2.21 eV above the valence-band top its energy is below zero, so it would form until it had pushed the Fermi level back.", "At a charge of −1, where it isn't stable, the last carriers may be the band's own, which only so small a cell holds near the defect. Only the nearest neighbours are listed, so longer bonds may be left out. In such a compound of V, HSE06's gap may be too wide as well as too narrow, and the levels' depths err with it. The edges' error also passes into the formation energies of charged states, and of those with a shallow or localised carrier.", "The remaining notes are on the crystal's structure and ground state.", "The crystal lies 26 meV per atom above another structure of this formula, one from our own calculations in space group P4/n."]}, "run_times": {"this_property": ["Our DFT code, r²SCAN single point (28 atoms, 32 k-points): 16 s on 4 vCPUs (AMD EPYC).", "Our DFT code, r²SCAN single point (28 atoms, 108 k-points): 9 s on 16 vCPUs (AMD EPYC).", "Our DFT code, r²SCAN single point with band energies, 3 runs (28 atoms, 32 k-points): from 8 s (bands at 30 k-points) to 13 s (bands at 67 k-points) on 16 vCPUs (AMD EPYC), summing to 29 s.", "Our DFT code, r²SCAN single point with band energies (28 atoms, 72 k-points, bands at 4 k-points): 19 s on 4 vCPUs (AMD EPYC).", "Our DFT code, HSE06 single point with band energies (28 atoms, 32 k-points, bands at 2 k-points): 3.0 min on 16 vCPUs (AMD EPYC).", "Our DFT code, r²SCAN DFPT Γ-point phonons, permittivity and Born charges with their ground state (28 atoms, 40 k-points, further k-points of its own for the field's response): 83 s on 16 vCPUs (AMD EPYC).", "pydefect, finite-size charge corrections, 11 runs: 2 to 3 s each on 4 vCPUs (Intel Xeon), summing to 23 s.", "Our DFT code, r²SCAN+rVV10 single point, 4 runs (84 atoms, 1 k-point): from 42 s to 3.3 min (spin-polarised) on 4 vCPUs (Intel Xeon), summing to 6.8 min.", "Our DFT code, r²SCAN+rVV10 single point with band energies (28 atoms, 72 k-points, bands at 4 k-points): 35 s on 4 vCPUs (Intel Xeon).", "Its runs, timed or not, include those on the perfect crystal, and any on an element, but not those behind its hull of competing phases."]}}